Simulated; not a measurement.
{"formula": "Cu2CdGeSe4", "space_group": "Pmn2_1", "property": "point defect", "of": {"defect": "Sb on Ge's site"}, "method": {"name": "r²SCAN supercell at one k-point, searched from several starting structures in PBEsol, corrected for its size, and set against HSE06's band edges", "program": "VASP 6.6.1, with our DFT code for the band edges and the permittivity, and pydefect 0.10.1 for the correction"}, "notes": ["Only the nearest neighbours are listed, so longer bonds may be left out.", "The remaining notes are on the crystal's structure and ground state.", "r²SCAN puts Cu's and Ag's filled d levels too high, so such a compound's gap is typically 0.6 to 1.1 eV too narrow, and can close."], "caution": "Some of these results are doubtful; see the notes after them.", "structure": {"cell": {"a": 8.102, "b": 6.891, "c": 6.62}, "sites": [["Cu", "4b", 0.2486, 0.1723, 0], ["Cd", "2a", 0, 0.3446, 0.4961], ["Ge", "2a", 0, 0.6745, 0.995], ["Se", "2a", 0, 0.3389, 0.8984], ["Se", "2a", 0, 0.7048, 0.3575], ["Se", "4b", 0.2336, 0.8463, 0.8627]], "relaxed_in": "r²SCAN", "starting_structure": "a calculated one from the Open Quantum Materials Database"}, "values": {"host_band_gap_eV": 0.94, "stable_charges": [1, 0], "transition_levels": [{"charges": "+1/0", "above_valence_band_eV": 0.64, "below_conduction_band_eV": 0.29}], "formation_energy_with_fermi_level_at_valence_band_top_eV": {"+1": 0.56, "0": 1.2, "-1": 2.24}, "formation_energy_with_fermi_level_in_mid_gap_eV": 1.02, "growth_for_these_energies": {"favours_the_defect": "most", "chemical_potentials_from_elements_at_0_K_eV": {"Sb": -0.03, "Ge": 0.0}, "in_equilibrium_with": ["the phases into which the crystal would decompose, in its place", "elemental Ge", "solid GeSe₂ from the Materials Project", "solid GeSbSe (structure by analogy)"]}, "unpaired_electrons": {"+1": 0, "0": 1}, "capture_of_a_carrier": {"charge_before": 0, "captures": "hole", "zero_phonon_line_eV": 0.64, "relaxation_energy_eV": 0.14, "mean_phonon_energy_meV": 18, "huang_rhys_factor": 7.9, "classical_barrier_to_nonradiative_capture_eV": 0.43, "emission_peak_if_radiative_eV": 0.5, "emission_width_at_300_K_eV": 0.21}}, "ground_state": {"method": "r²SCAN", "program": "our DFT code", "energy_above_hull_meV_per_atom": 6, "magnetic_order": "none"}, "notes_on_the_results": {"notes": ["Charges from +1 to −1 were calculated, in a supercell of 48 atoms whose images lie 9.6 Å apart. There, at one mean-value k-point, away from Γ, VASP relaxed eleven defect structures with PBEsol, and then, with r²SCAN, the best at each charge that the defect held. A relaxation stops, often at its first step in the second functional, once it is predicted to gain under 4 meV more in the first or 8 meV in the second, and that gain is counted. One that runs out of steps may have up to 50 meV left. The size correction (after Kumagai and Oba) uses a static permittivity of 12.0 to 12.6 by axis, from our DFT code's perturbation theory with r²SCAN. That functional gives this crystal a direct gap of only 0.21 eV, so the permittivity is a rough one, from a coarse k-mesh that avoids the points of high symmetry.", "Aligned by the mean electrostatic potential, HSE06's valence-band top lies 0.55 eV below r²SCAN's, and its conduction-band bottom 0.17 eV above r²SCAN's, whose gap is 0.21 eV with the supercell's settings. Unless it is said below, a deep level stays put while those edges move, so its depth changes by that edge's shift.", "No negative state was found to be stable in the gap (though the crossing (0/−1) lies only 0.10 eV inside the conduction band).", "At a charge of +1, it has 4 Se at 2.56 to 2.60 Å, where Ge had 4 Se at 2.40 Å. At a charge of 0, with one unpaired electron and 64% of the atoms' spin on four Se and one Sb, it has 4 Se at 2.65 to 2.70 Å, where Ge had 4 Se at 2.40 Å.", "These energies put the crystal 6 meV per atom above its competing phases of other formulas, which is within the functional's error, so it is taken as level with them, which narrows the chemical potentials' range or fixes them.", "At a charge of 0 the defect can capture a hole from the valence-band top, which frees 0.64 eV. The atoms then move, by 2.4 amu^½ Å in mass-weighted distance, and give 0.14 eV to phonons, so the emission peaks at 0.50 eV. By the forces that set off that motion, the phonons' mean energy is 18 meV, and so the Huang–Rhys factor is 7.9. That makes the band 0.12 eV wide at half its height in the cold, and 0.21 eV at 300 K. The two states' parabolas cross 0.43 eV up, which is the classical barrier to capture without light. Any error in HSE06's gap passes into these energies. Stiff modes rule the phonons' mean energy, so the Huang–Rhys factor is a lower bound. In our tests in GaN, this method's emission peaks were 0.15 to 0.9 eV too low.", "Not every starting structure settled in the search for a distortion that traps an electron at a charge of +1, so a lower state at a charge of 0 may have been missed.", "Another form of this crystal is 3 meV per atom lower, so this one may be unstable to a distortion that this supercell can't hold."], "on_the_method": {"known_error": "Twenty donors' levels were 0.15 eV from measured ones on average, but the seven deeper than 0.1 eV were 0.4 off and the worst 1.4; formation energies were 0.5 eV off for Schottky and Frenkel pairs, nearly all in halides, and a like calculation of neutral oxygen vacancies was 0.8 eV off."}}, "run_times": {"this_property": ["Our DFT code, r²SCAN single point (16 atoms, 36 k-points): 26 s on 4 vCPUs (AMD EPYC).", "Our DFT code, HSE06 single point, 2 runs (16 atoms, 54 k-points): 4.3 to 4.7 min each on 16 vCPUs (AMD EPYC).", "Our DFT code, HSE06 single point with band energies (16 atoms, 54 k-points, bands at 4 k-points): 7.3 min on 16 vCPUs (AMD EPYC).", "Our DFT code, r²SCAN single point with band energies (16 atoms, 54 k-points, bands at 4 k-points): 33 s on 4 vCPUs (AMD EPYC).", "Our DFT code, r²SCAN DFPT permittivity and Born charges with their ground state (16 atoms, 36 k-points): 11 min on 16 vCPUs (AMD EPYC).", "Our DFT code, r²SCAN DFPT Γ-point phonons with their ground state (16 atoms, 36 k-points): 98 min on 16 vCPUs (AMD EPYC).", "pydefect, finite-size charge corrections, 12 runs: 2 to 3 s each on 4 vCPUs (AMD EPYC), summing to 31 s.", "Its runs, timed or not, include those on the perfect crystal, and any on an element, but not those behind its hull of competing phases."]}}